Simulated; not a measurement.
{"film": "amorphous In–Zn oxide (In:Zn = 1:5)", "defect": "an oxygen vacancy", "method": "Plane-wave PAW DFT in VASP 6.6.1, with the potentials In_d, Ga_d_GW, Zn, O and H, at 450 eV, in a periodic amorphous cell of about 72 metal atoms, made self-consistent at the one k-point (¼, ¼, ¼). Each run begins with a rough one in PBEsol, which in a charged cell gives a BRMIX warning, as it starts from neutral atoms. Every run is a single point at a structure that r²SCAN relaxed in our DFT code, in a cell that a learned potential had quenched. A defect's structure is a minimum from a search about one site. It needn't be the lowest there, nor its charge the stable one. The cell has one defect for about 100 O, and a uniform background cancels any charge. Its O are matched to the perfect film's by the least movement, which also names any vacant site, and a distance from the defect is from the nearest of that site and its H. r²SCAN and LAK are meta-GGAs, and HSE06 is a screened hybrid. A hyperfine coupling, as ESR or ENDOR sees it, is between the cell's one unpaired electron and a nucleus, with the atoms at rest, scalar relativity and no spin–orbit coupling. It has an isotropic (Fermi contact) part and a dipolar one, and its principal values include both. The core's polarisation is included for O, and left out for the metals. The nuclear g-factors are 5.586 for ¹H, −0.758 for ¹⁷O, 1.231 for ¹¹⁵In, 1.344 for ⁶⁹Ga and 0.350 for ⁶⁷Zn, from PySCF's table. An atom's spin is that within its own sphere, so the atoms' spins add up to less than one, and H's small sphere holds only about 37% of a neutral H atom's. The spread is the share of the atoms over which the spin lies, by the participation ratio of their spins' sizes. The pattern's standard deviation is that in field of all the ESR lines together, resolved splittings included, from the couplings of all the cell's In, Ga and H, taken as those isotopes, over all directions, at a g of 2 and in a much greater field. It isn't one line's width, and where one nucleus gives most of it, ESR may see separate lines. In, Ga and Zn count as bonded to O within 2.65, 2.35 and 2.5 Å, and to H within 2.45, 2.2 and 2.25, and H to O within 1.3.", "film's_making": "The film is modelled by 6 cubic, periodic and stoichiometric cells of 150 atoms, with no surface and no hydrogen of their own. A learned potential cooled each from a melt, at 30 K/ps from 1,900 to 700 K, at no pressure. Most compositions were cooled more slowly, but those like this one then tend to crystallise. 2 more of this film's cells were dropped for beginning to crystallise. r²SCAN relaxed the cells to zero pressure, though a cube keeps a shear stress of about 1 GPa, and aged them: it put a vacancy (neutral, and +2) or a proton at each O, or a hydride beside each metal atom, relaxed, undid that and relaxed again, and kept any form that was over 0.04 eV lower with no O–O or metal–metal bond. A wider search can still find lower ones. A sputtered or ALD film isn't made so, and its structure may differ.", "known_errors": "Such a form is almost never the stable one, and many sites have none. Of about 2,100, 99% lay over the mean of the two neighbouring charges in HSE06, and a neutral H atom by 1.7 to 3.2 eV. In eight small radicals in r²SCAN, each element's largest principal values were on average within 3% of those of PySCF with all electrons. In another, whose spin lies in a p orbital of O, r²SCAN's isotropic part there was 50% too large, and HSE06's 4%. At a Zn with spin in its d shell, the core's term that is left out can exceed the isotropic coupling. In six defects' cells in r²SCAN, four k-points moved the largest isotropic coupling by at most 3%, though in three the gap closed, so a larger cell, which wasn't tried, might not hold the electron so. LAK's and HSE06's values are at r²SCAN's structure, and would differ at their own. No second code has repeated a film.", "lab_check": "Against the largest principal values at ten nuclei, of interstitial Zn in ZnSe, H in CaF₂, muonium in MgO and the radicals ZnH, GaO and InO, HSE06's median miss was 5%, with eight within 30%, which passes our bars of 15% and three quarters. r²SCAN's was 5%, and LAK's 6%. But the only Ga and In among them, in GaO and InO, were 46 and 68% too small in HSE06, 30 and 44% in r²SCAN, and 10 and 12% in LAK. We found no measured coupling of a vacancy, or in a film.", "series": "Hyperfine couplings: oxygen vacancies in amorphous In–Zn oxide (In:Zn = 1:5)", "cell": {"name": "cell 3, site 88", "atoms_with_no_defect": "In12 Zn60 O78", "side_Å": 12.24, "film's_density_g/cm³": 5.92}, "charge": "+1", "metals_about_the_vacant_site_in_the_perfect_film": "InZn3", "atoms_within_4_Å_of_the_defect_or_described_below,_by_their_numbers_in_this_cell,_xyz_in_Å": "the vacant site: 0.00 0.00 0.00; Zn 63: 1.29 1.03 0.34; Zn 13: 1.17 0.12 -1.97; O 120: -0.23 2.28 -0.42; Zn 55: -1.13 -1.96 0.70; In 0: -2.24 1.33 0.08; O 112: -2.54 -0.73 0.60; O 126: 0.41 -2.70 0.02; O 90: -1.83 1.40 2.20; O 139: 1.41 2.27 1.90; O 81: -2.28 1.26 -2.02; Zn 38: 2.24 -2.39 0.59; O 99: 3.21 0.76 0.66; Zn 43: 0.09 -2.82 -1.98; O 96: 1.14 -1.50 -2.94; Zn 26: -2.08 -0.55 2.85; Zn 33: -0.23 2.32 2.88; Zn 47: 1.05 3.58 0.45; O 132: 2.05 1.55 -2.83; O 125: -1.41 -2.54 2.58; O 85: -1.87 -2.79 -1.96; O 135: 1.68 -0.25 3.51; In 1: -1.03 2.95 -2.36; In 6: 1.26 -2.15 -5.03", "electrons": "one more than O²⁻, OH⁻, H⁻ and H₂ need", "spin's_spread": {"r²SCAN": 0.061, "LAK": 0.057, "HSE06": 0.049}, "atom_with_the_most_spin_in_its_sphere": {"r²SCAN": "Zn 13", "LAK": "Zn 13", "HSE06": "Zn 13"}, "nuclei,_which_are_any_H_and_the_atoms_with_the_most_spin_or_contact_density": [{"nucleus": "⁶⁷Zn of atom 13", "neighbours": "O at 1.88 and 1.89 Å; nearest metal Zn at 2.48 Å", "from_the_defect_Å": 2.3, "in_the_perfect_film": "O at 1.98, 2.02, 2.02 and 2.19 Å; nearest metal Zn at 3.00 Å", "moved_from_there_Å": 0.77, "spin_in_s,_p_and_d": {"r²SCAN": "0.070 0.058 0.008", "LAK": "0.077 0.065 0.005", "HSE06": "0.079 0.061 0.008"}, "isotropic_coupling_MHz": {"r²SCAN": 321, "LAK": 337, "HSE06": 352}, "principal_values_MHz": {"r²SCAN": [310, 315, 340], "LAK": [325, 329, 357], "HSE06": [340, 343, 371]}}, {"nucleus": "⁶⁷Zn of atom 63", "neighbours": "O at 1.97, 2.00 and 2.11 Å; nearest metal Zn at 2.48 Å", "from_the_defect_Å": 1.69, "in_the_perfect_film": "O at 1.88, 2.02, 2.07 and 2.11 Å; nearest metal In at 2.70 Å", "moved_from_there_Å": 1.1, "spin_in_s,_p_and_d": {"r²SCAN": "0.055 0.040 0.021", "LAK": "0.060 0.045 0.017", "HSE06": "0.062 0.043 0.019"}, "isotropic_coupling_MHz": {"r²SCAN": 252, "LAK": 259, "HSE06": 275}, "principal_values_MHz": {"r²SCAN": [241, 250, 266], "LAK": [248, 255, 274], "HSE06": [264, 270, 290]}}, {"nucleus": "¹⁷O of atom 120", "neighbours_(and_how_many_O_each_metal_has)": "Zn at 2.02 Å (4 O), Zn at 2.11 Å (3 O), In at 2.21 Å (5 O), In at 2.29 Å (5 O)", "from_the_defect_Å": 2.33, "in_the_perfect_film": "Zn at 1.94 Å (4 O), In at 2.12 Å (5 O), In at 2.26 Å (6 O), In at 2.55 Å (6 O)", "moved_from_there_Å": 0.92, "spin_in_s,_p_and_d": {"r²SCAN": "0.009 0.086 0.000", "LAK": "0.010 0.090 0.000", "HSE06": "0.010 0.085 0.000"}, "isotropic_coupling_MHz": {"r²SCAN": -84, "LAK": -87, "HSE06": -87}, "principal_values_MHz": {"r²SCAN": [-67, -68, -117], "LAK": [-71, -72, -118], "HSE06": [-70, -71, -120]}}, {"nucleus": "¹⁷O of atom 99", "neighbours_(and_how_many_O_each_metal_has)": "Zn at 1.97 Å (3 O), Zn at 1.97 Å (4 O), Zn at 2.11 Å (4 O), In at 2.15 Å (5 O)", "from_the_defect_Å": 3.37, "in_the_perfect_film": "Zn at 1.94 Å (4 O), Zn at 2.02 Å (4 O), Zn at 2.10 Å (4 O), In at 2.11 Å (5 O)", "moved_from_there_Å": 0.19, "spin_in_s,_p_and_d": {"r²SCAN": "0.006 0.069 0.000", "LAK": "0.006 0.071 0.000", "HSE06": "0.006 0.066 0.000"}, "isotropic_coupling_MHz": {"r²SCAN": -49.1, "LAK": -51.9, "HSE06": -51.1}, "principal_values_MHz": {"r²SCAN": [-35.7, -35.9, -75.5], "LAK": [-39.0, -39.4, -77.1], "HSE06": [-37.9, -38.2, -77.1]}}, {"nucleus": "¹¹⁵In of atom 6", "neighbours": "O at 2.06, 2.15, 2.17, 2.19 and 2.29 Å; nearest metal Zn at 3.02 Å", "from_the_defect_Å": 5.62, "in_the_perfect_film": "O at 2.09, 2.13, 2.19, 2.22 and 2.27 Å; nearest metal Zn at 2.98 Å", "moved_from_there_Å": 0.09, "spin_in_s,_p_and_d": {"r²SCAN": "0.003 0.002 0.000", "LAK": "0.003 0.002 0.000", "HSE06": "0.003 0.002 0.000"}, "isotropic_coupling_MHz": {"r²SCAN": 98, "LAK": 80, "HSE06": 90}, "principal_values_MHz": {"r²SCAN": [95, 95, 103], "LAK": [77, 77, 86], "HSE06": [87, 87, 96]}}, {"nucleus": "¹¹⁵In of atom 1", "neighbours": "O at 2.12, 2.13, 2.13, 2.17 and 2.21 Å; nearest metal In at 3.07 Å", "from_the_defect_Å": 3.92, "in_the_perfect_film": "O at 2.09, 2.12, 2.12, 2.18 and 2.22 Å; nearest metal In at 3.09 Å", "moved_from_there_Å": 0.18, "spin_in_s,_p_and_d": {"r²SCAN": "0.001 0.001 0.001", "LAK": "0.001 0.001 0.001", "HSE06": "0.001 0.001 0.001"}, "isotropic_coupling_MHz": {"r²SCAN": 41.8, "LAK": 27.1, "HSE06": 37.2}, "principal_values_MHz": {"r²SCAN": [38.8, 39.7, 46.9], "LAK": [24.2, 25.0, 32.0], "HSE06": [34.4, 35.0, 42.2]}}], "ESR_pattern's_standard_deviation_mT": {"whole": {"r²SCAN": 11.7, "LAK": 9.1, "HSE06": 10.9}, "without_the_nucleus_that_adds_most": {"r²SCAN": 6.0, "LAK": 3.8, "HSE06": 5.8}}, "run_times": ["r²SCAN single point with spin, and hyperfine couplings, in VASP (149 atoms): 1,732 s on 16 vCPUs (AMD EPYC).", "LAK single point with spin, and hyperfine couplings, in VASP (149 atoms): 1,527 s on 16 vCPUs (Intel Xeon).", "HSE06 single point with spin, and hyperfine couplings, in VASP (149 atoms): 2,956 s on 32 vCPUs (AMD EPYC)."]}